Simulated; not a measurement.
{"formula": "In2Ti2O7", "space_group": "C2/m", "property": "Raman spectrum", "method": {"name": "harmonic modes at Γ, from force constants, Born charges and Raman tensors by perturbation theory in r²SCAN, with Placzek's formula for a powder's areas at 532 nm and 300 K, off resonance", "program": "The DFT code, with our own scripts for the modes, their symmetries and their areas", "known_error": "In our tests on 40 insulators, half of 110 measured Raman lines were met within 1.4%, and nine in ten within 7%; the line of largest area was the one that is measured strongest in 8 of 10 crystals (whose spectra we took from memory), and no efficiency was set against a measured one."}, "notes": ["Strongest means of largest area. Widths aren't calculated, and a narrow line may stand taller.", "Only a few kinds of bond are examined in naming a mode's motion, so it may also stretch others.", "The remaining notes are on the crystal's structure and ground state.", "In a wide-gap oxide of Ti, V, Nb, Ta, Mo or W, the gap in r²SCAN is typically 0 to 15% below the measured edge of absorption, by our tests."], "caution": "Some of these results are doubtful; see the notes after them.", "structure": {"cell": {"a": 6.493, "b": 9.064, "c": 5.208, "beta": 100.72}, "sites": [["In", "4g", 0, 0.3117, 0], ["Ti", "4i", 0.2501, 0, 0.3994], ["O", "2c", 0, 0, 0.5], ["O", "4i", 0.429, 0, 0.7271], ["O", "8j", 0.2322, 0.1699, 0.2062]], "relaxed_in": "r²SCAN", "starting_structure": "a calculated one, made by putting other elements into a structure from the Materials Project or the Crystallography Open Database and relaxing it with the learned potential PET-OMat"}, "values": {"lines_allowed_by_symmetry": 15, "strongest_line_cm-1": 306, "strongest_line_percent_of_area": 19, "strongest_line_efficiency_1e-9_per_cm_per_sr": 120, "total_efficiency_1e-9_per_cm_per_sr": 620, "lines": [{"frequency_cm-1": 108, "symmetry": "Bg", "area_percent_of_strongest": 14, "kinetic_energy_and_motion": "O 72%, Ti 24%; turns Ti₂O₇ groups"}, {"frequency_cm-1": 126, "symmetry": "Bg", "area_percent_of_strongest": 6, "kinetic_energy_and_motion": "In 94%"}, {"frequency_cm-1": 157, "symmetry": "Ag", "area_percent_of_strongest": 82, "kinetic_energy_and_motion": "In 77%"}, {"frequency_cm-1": 181, "symmetry": "Bg", "area_percent_of_strongest": 27, "kinetic_energy_and_motion": "In 82%"}, {"frequency_cm-1": 267, "symmetry": "Ag", "area_percent_of_strongest": 36, "kinetic_energy_and_motion": "O 76%, In 16%"}, {"frequency_cm-1": 306, "symmetry": "Bg", "area_percent_of_strongest": 100, "kinetic_energy_and_motion": "O 99%; bends Ti₂O₇ groups"}, {"frequency_cm-1": 322, "symmetry": "Ag", "area_percent_of_strongest": 30, "kinetic_energy_and_motion": "O 84%, Ti 16%; bends Ti₂O₇ groups"}, {"frequency_cm-1": 338, "symmetry": "Ag", "area_percent_of_strongest": 55, "kinetic_energy_and_motion": "Ti 54%, O 46%"}, {"frequency_cm-1": 368, "symmetry": "Bg", "area_percent_of_strongest": 9, "kinetic_energy_and_motion": "Ti 49%, O 35%, In 17%"}, {"frequency_cm-1": 387, "symmetry": "Ag", "area_percent_of_strongest": 22, "kinetic_energy_and_motion": "O 63%, Ti 32%; bends Ti₂O₇ groups"}, {"frequency_cm-1": 458, "symmetry": "Bg", "area_percent_of_strongest": "<1", "kinetic_energy_and_motion": "O 97%; stretches In–O"}, {"frequency_cm-1": 491, "symmetry": "Ag", "area_percent_of_strongest": 44, "kinetic_energy_and_motion": "Ti 59%, O 41%; stretches Ti–O"}, {"frequency_cm-1": 682, "symmetry": "Ag", "area_percent_of_strongest": 28, "kinetic_energy_and_motion": "O 82%, Ti 18%; stretches Ti–O antisymmetrically"}, {"frequency_cm-1": 746, "symmetry": "Bg", "area_percent_of_strongest": 11, "kinetic_energy_and_motion": "O 80%, Ti 20%; stretches Ti–O antisymmetrically"}, {"frequency_cm-1": 802, "symmetry": "Ag", "area_percent_of_strongest": 61, "kinetic_energy_and_motion": "O 95%; stretches Ti–O"}], "optical_modes_by_where_symmetry_allows_them": {"Raman": "8Ag + 7Bg", "infrared": "6Au + 9Bu"}, "mean_electronic_permittivity": 4.18}, "ground_state": {"method": "r²SCAN", "program": "dft", "energy_above_hull_meV_per_atom": 33, "magnetic_order": "none"}, "notes_on_the_results": {"notes": ["The line at 157 cm⁻¹ is 82% as strong as the strongest, so a small error could make them change places.", "In the vibration at 306 cm⁻¹, with the largest move of an atom taken as 0.1 Å, the first-order changes of length include −0.08 to +0.08 Å for In–O (2.12 to 2.21 Å long, and changing most at 2.21).", "For the three strongest lines, the sites with at least 15% of the kinetic energy are: O2 (70%) and O3 (29%) in the Bg line at 306 cm⁻¹; In (77%) in the Ag line at 157 cm⁻¹; O3 (89%) in the Ag line at 802 cm⁻¹. An element's sites are numbered in the structure's order.", "A separate calculation of its harmonic spectrum, by frozen waves, found no imaginary mode at its own wavevectors."]}, "run_times": {"this_property": ["r²SCAN DFPT Γ-point phonons, permittivity and Born charges with their ground state (11 atoms, 64 k-points, further k-points of its own for the field's response): 20 s on 16 vCPUs (AMD EPYC).", "r²SCAN DFPT Raman tensors and χ⁽²⁾ with their ground state (11 atoms, 3×3×3 k-mesh, 4×4×4 k-mesh for the density and further k-points of its own for the field's response): 37 s on 16 vCPUs (Intel Xeon Platinum 8375C).", "Together these used 15 vCPU-minutes."]}}